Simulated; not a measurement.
{"formula": "Ti2RuIr", "space_group": "Fm-3m", "property": "Mössbauer parameters", "of": {"nucleus": "193Ir"}, "method": {"name": "r²SCAN", "program": "dft", "known_error": "In our tests its isomer shifts missed 7 measured ones by 0.12 mm/s on average, of a range of 2.5, but none was in an alloy."}, "notes": ["The parameters are for atoms at rest. They are calculated with harder PAW data than usual. Velocities are for the γ ray of 73 keV.", "The hyperfine field rests on the calculated magnetic order, leaves out its orbital and dipolar parts, which can be as large, and isn't given as a value. It has hardly been tested at this nucleus, and may be several times off.", "The isomer shift is against Ir metal, from the density at the nucleus by a straight line that is fitted to the measured shifts of 7 sites. So few sites make the known error itself unsure, and five of them are complex ions, which we calculated in salts of our own choice.", "The values leave out spin–orbit coupling."], "caution": "The crystal's structure or ground state is in some doubt; see the notes after the results.", "structure": {"cell": {"a": 6.159}, "sites": [["Ti", "8c", 0.25, 0.25, 0.25], ["Ru", "4a", 0, 0, 0], ["Ir", "4b", 0.5, 0.5, 0.5]], "relaxed_in": "r²SCAN", "starting_structure": "a calculated one from the Materials Project"}, "values": {"sites": {"Ir": {"isomer_shift_mm_per_s": 1.51, "quadrupole_splitting_mm_per_s": 0, "contact_hyperfine_field_T": null}}}, "ground_state": {"method": "r²SCAN", "program": "dft", "energy_above_hull_meV_per_atom": 35, "magnetic_order": "ferromagnetic", "kind_of_order_is_decided_in_this_method": false}, "notes_on_the_results": {"notes": ["At Ir the calculation gives a contact hyperfine field of +13.7 T, counted as positive along the crystal's net spin moment.", "By Löwdin's projections, Ir's d orbitals hold 7.97 electrons. These counts move charge from anions to cations, so they compare only between sites with like neighbours, and to about 0.03 electron.", "The remaining notes are on the crystal's structure and ground state.", "The magnetic order is undecided, since the lowest states are too close to rank with confidence. DFT often gives a metal weak moments that the real one lacks, so this one's may not be real."]}, "run_times": {"this_property": ["r²SCAN single point with electric field gradients (4 atoms, 26×26×26 k-mesh, spin-polarised, 800 eV cutoff): 79 s on 16 vCPUs (AMD EPYC).", "r²SCAN single point with electric field gradients (4 atoms, 19×19×19 k-mesh, spin-polarised, 800 eV cutoff): 1.9 min on 4 vCPUs (AMD EPYC).", "r²SCAN single point (4 atoms, 15×15×15 k-mesh, spin-polarised): 30 s on 4 vCPUs (AMD EPYC).", "Together these used 31 vCPU-minutes."]}}